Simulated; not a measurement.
{"formula": "LaRh6Sn4", "space_group": "P-6m2", "property": "electric field gradients and quadrupole couplings", "method": {"name": "r²SCAN", "program": "dft", "known_error": "In our tests on 74 crystals, 83 quadrupole couplings of various elements lay typically 10% from the measured ones, and within 25% four times in five, though small ones can be far off."}, "notes": ["The gradients are for atoms at rest. Vzz is the tensor's principal value of largest size. A coupling is the size of eQVzz/h, for the isotope's tabulated quadrupole moment Q (Stone, IAEA, INDC(NDS)-0833, 2021). A site's number counts its element's sites in the structure's order.", "Spin–orbit coupling is left out, which can move the gradients at and beside Sn. In our tests it moved some heavy elements' by next to nothing, and Bi's in Bi₂Se₃ by over half."], "caution": "Some of these results are doubtful; see the notes after them.", "values": {"sites": {"La": {"Vzz_1e21_V_per_m2": -5.8, "asymmetry": 0.0, "Vzz_axis": "along c", "isotope": "139La", "quadrupole_coupling_size_MHz": 28.9, "highest_NQR_line_MHz": 6.19}, "Rh1": {"Vzz_1e21_V_per_m2": -3.11, "asymmetry": 0.91}, "Rh2": {"Vzz_1e21_V_per_m2": -4.01, "asymmetry": 0.44}, "Sn1": {"Vzz_1e21_V_per_m2": 1.19, "asymmetry": 0.0}, "Sn2": {"Vzz_1e21_V_per_m2": 11.7, "asymmetry": 0.53}}}, "structure": {"cell": {"a": 7.574, "c": 4.085}, "sites": [["La", "1a", 0, 0, 0], ["Rh", "3j", 0.5333, 0.4667, 0], ["Rh", "3k", 0.2026, 0.7974, 0.5], ["Sn", "1c", "1/3", "2/3", 0], ["Sn", "3k", 0.8024, 0.1976, 0.5]], "relaxed_in": "r²SCAN", "starting_structure": "a guess, made by putting other elements into another crystal's structure, and relaxing or resizing it with learned potentials"}, "ground_state": {"method": "r²SCAN", "program": "dft", "energy_above_hull_meV_per_atom": 14, "magnetic_order": "none"}, "notes_on_the_results": {"notes": ["At Rh1, Rh2, Sn1 and Sn2, a coarser mesh of k-points may change the gradient by up to a quarter, or by 0.04 × 10²¹ V/m² where it is small.", "Where the asymmetry is near 1, Vzz's sign and axis say little."]}, "run_times": {"this_property": ["r²SCAN single point with electric field gradients (11 atoms, 1,296 k-points): 18 s on 16 vCPUs (AMD EPYC).", "r²SCAN single point with electric field gradients (11 atoms, 588 k-points): 38 s on 4 vCPUs (AMD EPYC).", "Together these used 7.3 vCPU-minutes."]}}